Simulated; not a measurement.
{"formula": "Mg6NiCoO8", "space_group": "P4/mmm", "property": "band gap", "method": {"name": "HSE06, without phonons or spin–orbit coupling", "program": "dft", "known_error": "In our tests on 44 magnetic insulators of 3d metals, HSE06 missed the measured gap, mostly an edge of absorption, by 0.7 eV on average, and was usually too wide."}, "notes": ["Excitations within a partly filled d shell can absorb light far below this gap.", "The remaining notes are on the crystal's structure and ground state.", "r²SCAN+U can choose the wrong magnetic order, or give one to a crystal that really has none."], "structure": {"cell": {"a": 4.206, "c": 8.416}, "sites": [["Mg", "1a", 0, 0, 0], ["Mg", "1b", 0, 0, 0.5], ["Mg", "4i", 0, 0.5, 0.2488], ["Ni", "1c", 0.5, 0.5, 0], ["Co", "1d", 0.5, 0.5, 0.5], ["O", "2e", 0, 0.5, 0.5], ["O", "2f", 0, 0.5, 0], ["O", "2g", 0, 0, 0.2501], ["O", "2h", 0.5, 0.5, 0.2476]], "relaxed_in": "r²SCAN+U (U = 2.4 eV on Ni and 2.3 eV on Co)", "starting_structure": "a calculated one from the Materials Project"}, "values": {"band_gap_eV": 4.49, "gap_type": null, "least_direct_gap_eV": null, "sizes_of_the_largest_moments_within_atomic_spheres_μB": {"Co": 2.58, "Ni": 1.67}}, "ground_state": {"method": "r²SCAN+U", "program": "dft", "energy_above_hull_meV_per_atom": 0, "band_gap_eV": 3.36, "magnetic_order": "antiferromagnetic"}, "notes_on_the_results": {"notes": ["Whether the gap is direct is left open, since the calculated cell, of 32 atoms, is nearly 16 copies of a smaller one, whose bands it folds together."]}, "run_times": {"this_property": ["HSE06 single point with band energies (32 atoms, 24 k-points, bands at 5 k-points, spin-polarised): 4.8 min on 16 vCPUs (Intel Xeon)."]}}